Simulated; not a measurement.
{"formula": "Zr2Fe3Ge", "space_group": "P6_3/mmc", "property": "phonon spectrum", "method": {"name": "harmonic phonons by finite displacements in r²SCAN", "program": "The DFT code for the forces and phonopy 4.13 for the interpolation, with our own scripts for the force constants and sums", "known_error": "In our tests on crystals that r²SCAN makes magnetic metals, the highest optical frequency at Γ, without any longitudinal shift, was typically 4% from the measured one and at worst 19% (12 crystals), but it gave a stable ferromagnet (hcp Co) a large imaginary mode in two programs."}, "notes": ["The force constants are from frozen waves at 8 distinct wavevectors, on a superlattice that is at least 16 Å across.", "The electrons are smeared by 0.15 eV, which weakens any anomaly that comes from the Fermi surface.", "The sums over the modes are given whether or not the crystal survives to each temperature, and leave out anharmonicity, thermal expansion, the electrons' part and the spins' part.", "The forces are those of its calculated ferrimagnetic order at 0 K.", "The k-points can move a metal's low modes far: in our tests a denser mesh raised one by half in one metal, and made a large imaginary one real in another.", "An instability that the Fermi surface causes between the calculated wavevectors could be missed, as could a weak one to a uniform strain.", "The Debye temperature is that of a Debye spectrum with the same mean frequency, and can lie far from the usual one, which rests on the sound waves.", "The dispersion's lines are in the reciprocal axes of the conventional cell, and run from Γ up to the wave that doubles the primitive cell. A point with * is interpolated, which is least sure for the lowest branches, and can make a real mode imaginary.", "The remaining notes are on the crystal's structure and ground state.", "r²SCAN puts the magnetic metals Cr, Fe and Co too low in energy beside many of their compounds, so one that has been made can seem unstable, most of all where that element is among its competing phases.", "r²SCAN can give a metal moments that are too large, or that the real one lacks, and can choose the wrong order."], "structure": {"cell": {"a": 5.016, "c": 8.312}, "sites": [["Zr", "4f", "1/3", "2/3", 0.0646], ["Fe", "6h", 0.8286, 0.6572, 0.25], ["Ge", "2a", 0, 0, 0]], "relaxed_in": "r²SCAN", "starting_structure": "a calculated one from the Materials Project"}, "values": {"has_imaginary_modes": false, "highest_frequency_cm-1": 311, "optical_frequencies_at_gamma_cm-1": [91, 91, 124, 124, 151, 158, 158, 163, 182, 191, 191, 193, 193, 193, 194, 195, 195, 195, 195, 198, 198, 217, 220, 220, 247, 247, 250, 250, 252, 252, 271, 296, 311], "frequencies_at_zone_boundary_cm-1": {"A": [57, 57, 57, 57, 109, 109, 143, 143, 143, 143, 160, 160, 190, 190, 190, 190, 191, 191, 192, 192, 198, 198, 198, 198, 237, 237, 237, 237, 249, 249, 249, 249, 251, 251, 306, 306], "M": [107, 111, 122, 126, 128, 133, 143, 146, 156, 157, 164, 165, 169, 169, 176, 176, 188, 189, 199, 204, 209, 215, 218, 222, 222, 225, 228, 228, 229, 242, 245, 247, 258, 271, 278, 284], "L": [112, 112, 124, 124, 135, 135, 143, 143, 149, 149, 165, 165, 169, 169, 182, 182, 189, 189, 195, 195, 207, 207, 214, 214, 226, 226, 233, 233, 240, 240, 243, 243, 264, 264, 283, 283]}, "dispersion_cm-1": {"(ζ, 0, 0)": {"ζ = 0": [0, 0, 0, 91, 91, 124, 124, 151, 158, 158, 163, 182, 191, 191, 193, 193, 193, 194, 195, 195, 195, 195, 199, 199, 217, 220, 220, 247, 247, 250, 250, 252, 252, 271, 296, 311], "ζ = 1/4*": [59, 68, 103, 109, 112, 138, 145, 149, 152, 161, 169, 169, 170, 171, 172, 182, 189, 195, 199, 199, 200, 207, 208, 214, 220, 221, 222, 240, 246, 249, 249, 249, 252, 271, 289, 301], "ζ = 1/2": [107, 111, 122, 126, 128, 133, 143, 146, 156, 157, 164, 165, 169, 169, 176, 176, 188, 189, 199, 204, 209, 215, 218, 222, 222, 225, 228, 228, 229, 242, 245, 247, 258, 271, 278, 284]}, "(ζ, ζ, 0)": {"ζ = 0": [0, 0, 0, 91, 91, 124, 124, 151, 158, 158, 163, 182, 191, 191, 193, 193, 193, 194, 195, 195, 195, 195, 199, 199, 217, 220, 220, 247, 247, 250, 250, 252, 252, 271, 296, 311], "ζ = 1/3": [113, 113, 126, 131, 133, 133, 134, 146, 146, 155, 168, 168, 182, 184, 186, 186, 187, 187, 197, 201, 201, 204, 210, 210, 219, 219, 229, 234, 234, 247, 247, 247, 269, 271, 274, 274], "ζ = 1/2": [107, 111, 122, 126, 128, 133, 143, 146, 156, 157, 164, 165, 169, 169, 176, 176, 188, 189, 199, 204, 209, 215, 218, 222, 222, 225, 228, 228, 229, 242, 245, 247, 258, 271, 278, 284]}, "(0, 0, ζ)": {"ζ = 0": [0, 0, 0, 91, 91, 124, 124, 151, 158, 158, 163, 182, 191, 191, 193, 193, 193, 194, 195, 195, 195, 195, 199, 199, 217, 220, 220, 247, 247, 250, 250, 252, 252, 271, 296, 311], "ζ = 1/4*": [29, 29, 56, 80, 80, 131, 131, 145, 153, 153, 161, 170, 186, 190, 190, 192, 192, 192, 193, 194, 196, 196, 199, 199, 226, 226, 233, 246, 246, 248, 248, 251, 251, 264, 300, 310], "ζ = 1/2": [57, 57, 57, 57, 109, 109, 143, 143, 143, 143, 160, 160, 190, 190, 190, 190, 191, 191, 192, 192, 198, 198, 198, 198, 237, 237, 237, 237, 249, 249, 249, 249, 251, 251, 306, 306]}}, "density_of_states": {"bin_width_cm-1": 20, "percent_of_modes": [0, 0, 1, 1, 3, 6, 5, 13, 13, 14, 12, 12, 12, 4, 4, 1]}, "mean_frequency_cm-1": 192, "mean_frequency_by_element_cm-1": {"Zr": 162, "Fe": 214, "Ge": 184}, "debye_temperature_of_the_mean_frequency_K": 367, "widest_gap_cm-1": 0, "zero_point_energy_meV_per_atom": 35.6, "vibrational_free_energy_meV_per_atom": {"50 K": 35, "100 K": 33, "200 K": 19, "298 K": -7, "600 K": -126, "1000 K": -344}, "vibrational_entropy_J_per_K_mol_atoms": {"50 K": 1.5, "100 K": 7.6, "200 K": 20.1, "298 K": 29.0, "600 K": 45.7, "1000 K": 58.3}, "isochoric_heat_capacity_J_per_K_mol_atoms": {"50 K": 4.3, "100 K": 13.9, "200 K": 21.2, "298 K": 23.1, "600 K": 24.5, "1000 K": 24.8}, "isochoric_specific_heat_at_298_K_J_per_g_K": 0.328, "mean_on_site_force_constant_N_per_m": {"Zr": 151, "Fe": 158, "Ge": 156}, "rms_displacement_along_one_axis_at_298_K_Å": {"Zr": 0.066, "Fe": 0.064, "Ge": 0.066}, "rms_displacement_along_one_axis_at_0_K_Å": {"Zr": 0.035, "Fe": 0.039, "Ge": 0.037}, "rms_displacement_by_axis_at_298_K_Å": {"Zr": {"c": 0.067, "perpendicular to c": 0.066}, "Fe": {"c": 0.064, "perpendicular to c": 0.064}, "Ge": {"c": 0.064, "perpendicular to c": 0.067}}}, "ground_state": {"method": "r²SCAN", "program": "dft", "energy_above_hull_meV_per_atom": 40, "magnetic_order": "ferrimagnetic"}, "notes_on_the_results": {"notes": ["The zone's boundary is listed only where a wave doubles the cell. The softest mode there has 50% of its kinetic energy on Zr, 32% on Fe and 19% on Ge, and moves the atoms mostly perpendicular to c.", "The spectrum has no gap wider than 6 cm⁻¹."]}, "run_times": {"this_property": ["r²SCAN single point, 27 runs (spin-polarised): from 25 s (12 atoms, 648 k-points) to 14 min (36 atoms, 6×6×6 k-mesh) on 16 vCPUs, summing to 3.1 h.", "r²SCAN single point, 13 runs (72 atoms, 108 k-points, spin-polarised): 5.9 to 18 min each on 32 vCPUs, summing to 2.9 h.", "phonopy, phonon spectrum and thermal properties from given force constants (12 atoms): 2 s on 4 vCPUs (AMD EPYC).", "phonopy, phonon density of states from given force constants (12 atoms): 2 s on 4 vCPUs (AMD EPYC).", "phonopy, phonon dispersion from given force constants (12 atoms): 1 s on 4 vCPUs (AMD EPYC).", "Together these used 141 vCPU-hours."]}}